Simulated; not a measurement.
{"material": "amorphous Al₇₅Mg₂₅ oxynitride with 10% N", "nominal_atomic_percent": {"Al": 32.47, "Mg": 10.82, "N": 5.67, "O": 51.03}, "how_its_cells_were_made": "The learned potential PET-MAD-S 1.6 cooled 6 melts of about 97 atoms (starting temperature 3100 to 3600 K) at 69 to 80 K/ps, with its pressure corrected to DFT's, to 45% of their starting temperature, and then to 300 K in a few ps. VASP, in r²SCAN+rVV10 without spin, then relaxed each glass's atoms and volume at 0 K. Springs kept the hot anions from pairing. So fast a quench leaves more disorder than a real glass has, and the composition may really crystallise or unmix.", "cell": "Number 3 of 6. One cell's values scatter about the glass's.", "atoms_in_the_cell": {"Al": 32, "Mg": 11, "N": 6, "O": 50}, "structure": {"method": "A learned potential's quench, last relaxed in r²SCAN+rVV10 by our DFT code.", "cubic_cell_side_angstrom": 10.337, "positions_angstrom": {"Al": [[4.07, 3.38, 2.56], [1.6, 4.29, 0.58], [3.34, 6.53, 1.84], [0.49, 2.07, 5.99], [6.04, 2.68, 5.44], [10.17, 8.36, 0.9], [8.13, 5.99, 2.03], [0.45, 4.99, 5.86], [5.73, 0.02, 6.49], [6.51, 2.23, 2.68], [8.25, 0.66, 4.69], [6.42, 7.52, 5.42], [1.12, 3.13, 3.44], [10.08, 0.59, 2.37], [5.25, 0.05, 2.21], [1.36, 7.3, 5.04], [2.77, 5.13, 7.87], [0.62, 5.78, 2.62], [3.43, 1.44, 4.57], [9.23, 8.32, 3.7], [9.48, 3.42, 0.79], [2.62, 7.7, 9.62], [5.77, 6.8, 0.04], [3.6, 2.71, 9.89], [6.5, 1.84, 8.57], [8.09, 0.57, 0.34], [6.57, 3.92, 0.13], [4.09, 8.42, 4.22], [1.19, 2.96, 8.51], [1.24, 10.07, 5.26], [7.81, 8.86, 9.11], [8.66, 6.78, 6.58]], "Mg": [[8.98, 3.69, 8.24], [4.89, 9.72, 9.57], [3.88, 7.62, 7.14], [0.54, 7.93, 7.96], [3.73, 5.26, 4.81], [8.47, 3.98, 4.71], [5.93, 4.97, 7.51], [2.51, 9.7, 2.21], [5.91, 5.41, 3.24], [9.17, 0.23, 7.36], [2.58, 0.22, 7.78]], "N": [[1.38, 5.64, 4.32], [0.35, 4.03, 2.09], [0.22, 3.85, 9.72], [7.46, 2.25, 4.23], [9.62, 7.13, 2.25], [7.73, 0.37, 8.9]], "O": [[4.89, 1.32, 5.57], [0.68, 9.68, 1.66], [8.85, 8.01, 7.96], [6.56, 3.04, 7.11], [8.66, 9.13, 0.37], [2.87, 10.11, 4.18], [1.8, 5.98, 1.22], [2.96, 3.08, 1.16], [0.22, 6.79, 6.36], [3.99, 7.04, 0.26], [0.98, 9.61, 7.04], [5.2, 0.61, 8.06], [2.85, 3.05, 3.93], [5.13, 6.84, 4.43], [6.22, 8.23, 9.49], [6.73, 0.84, 1.53], [7.84, 5.36, 3.62], [6.91, 6.43, 6.72], [9.26, 1.63, 1.18], [9.06, 4.88, 6.54], [5.31, 8.7, 6.22], [2.09, 1.34, 5.93], [3.39, 8.95, 8.63], [2.44, 1.77, 8.92], [5.87, 3.63, 1.82], [2.86, 4.26, 9.36], [1.53, 4.13, 7.06], [9.88, 0.69, 5.46], [4.74, 1.66, 2.97], [0.93, 8.07, 9.92], [7.43, 0.13, 6.13], [6.03, 5.31, 9.49], [3.07, 7.91, 2.81], [5.29, 3.98, 4.59], [6.52, 6.61, 1.61], [2.89, 7.89, 5.53], [5.45, 9.35, 3.55], [8.78, 10.02, 3.28], [10.17, 2.15, 7.6], [4.13, 5.47, 6.86], [7.73, 2.92, 9.52], [3.99, 5.18, 2.68], [0.5, 8.67, 4.39], [2.26, 6.74, 8.2], [5.31, 2.65, 9.73], [4.07, 10.08, 0.99], [8.18, 7.8, 5.04], [0.87, 1.4, 3.35], [0.09, 3.41, 4.94], [8.15, 4.59, 0.94]]}}, "density": {"method": "The volume that VASP's r²SCAN+rVV10 gave after the learned potential's quench.", "known_error": "It was 4% from the measured density (root mean square) in 45 oxide glasses and dense films.", "g_per_cm3": 3.03}, "thermal_conductivity": {"method": "Calculated by the harmonic theory of Allen and Feldman, in r²SCAN+rVV10 without spin, by our plane-wave PAW DFT code. That relaxed the cell's atoms again at its volume, to 0.003 eV/Å, and found its force constants by perturbation theory, at 500 eV and Γ. They were interpolated to 4×4×4 wavevectors, with the long-ranged forces of the Born charges. A mode's diffusivity sums its couplings to the others by the heat flux, and we gave that sum's delta function a Gaussian's standard deviation of 1.5 meV, which is four spacings of the lower half of the modes. The modes have Bose–Einstein statistics, and the structure is frozen at every temperature. Anharmonicity, the long free paths of sound waves, any electrons' heat and a film's interfaces are left out.", "known_error": "It usually reads low, and it failed its check on films. For about 55 bulk oxide glasses at room temperature, it gave a median 0.8 of the measured value, and 0.65 to 1.1 for eight in ten. About a quarter of those were measured as diffusivities, which we multiplied by our own heat capacities. For 19 oxide and nitride films the median was 0.8 too, but that range was 0.5 to 1.6, and it predicted the changes between one laboratory's films no better than assuming none. In–Zn and In–Ga–Zn oxides read 0.45 to 0.75, and no oxide of Hf or Zr could be checked. Other temperatures are nearly unchecked, and the cold values can be much lower still, as Si₃N₄'s was at 100 K.", "cautions": ["Some of these results are doubtful; see the notes after them."], "at_300_k_w_per_m_k": 1.52, "along_x_y_and_z_at_300_k_w_per_m_k": [1.55, 1.5, 1.5], "by_temperature_w_per_m_k": {"100 K": 0.603, "150 K": 0.946, "200 K": 1.2, "250 K": 1.38, "300 K": 1.52, "400 K": 1.68, "500 K": 1.78, "600 K": 1.84}, "notes_on_the_results": {"cautions": ["In this cell, halving or doubling the Gaussian changes the value at 100 K by 10%."]}}, "dielectric_response": {"method": "Perturbation theory in r²SCAN+rVV10 by our DFT code, on a shifted 2×2×2 mesh, with the ions' part from the harmonic modes at Γ. One soft mode can dominate that part in a cell.", "known_error": "These weren't themselves checked against measurements. In 356 oxide cells both constants were a median 2% above those of a method in VASP, whose static constant erred by about 25% against measured oxides. That one was 1.6 to 1.8 times too high for five of nine films with much La or Zr, and only 0.4 to 0.6 of the four highest measured constants, those of Nb₂O₅, SrTa₂O₆, LaLuO₃ and a bismuth borate.", "electronic_dielectric_constant": 2.93, "static_dielectric_constant": 10.1, "mean_born_charges_e": {"Al": 2.63, "Mg": 2.03, "N": -2.13, "O": -1.87}}, "run_times": ["r²SCAN+rVV10 relaxation, perturbation theory with a field and Allen–Feldman sums in our DFT code (99 atoms): 355 s on 16 vCPUs (AMD EPYC)."]}